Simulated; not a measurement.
{"series": "β-Hydride elimination from NEtMe in MCl3(NEtMe), in the gas", "what_changes": "the central atom, M", "about": "These values are gathered from the members' own records, and the series may have further members that aren't given here. A pair of members is compared in the methods that have both. The methods disagree on it if two put it in opposite orders, each by more than any stated margin, and it's otherwise too close to tell if one is within that margin. Signs are counted likewise. A percentage is null where the mean size is within the margin. Agreement between methods doesn't show that they're right.", "quantities": [{"quantity": "the reaction's enthalpy at 298 K, in kJ/mol", "methods_and_checks": ["Single points, in Gaussian bases, on PBE0-D3(BJ) structures, with shared vibrational and spin–orbit terms. CCSD(T) is in a triple-zeta basis, with MP2's correction to quadruple zeta. A member may never have been made. The check that follows covers only the members that are marked as within it. On 16 measured enthalpies of reductive elimination (of H2, CH4, SiH4 or a halogen, mostly from groups 13 and 14), ωB97M-V is off by a mean of 11 kJ/mol (3.7%), and passes the marks that were set beforehand."], "members": [{"member": "TiCl3(NEtMe)", "ωB97M-V": 208.3, "PBE0-D3(BJ)": 227.3, "r²SCAN-D4": 226.8, "ωB97M(2)": 228.2, "CCSD(T)": 226.8}, {"member": "ZrCl3(NEtMe)", "ωB97M-V": 212.8, "PBE0-D3(BJ)": 225.5, "r²SCAN-D4": 220.6, "ωB97M(2)": 222.0, "CCSD(T)": 219.5}, {"member": "HfCl3(NEtMe)", "ωB97M-V": 207.7, "PBE0-D3(BJ)": 219.0, "r²SCAN-D4": 215.4, "ωB97M(2)": 218.1, "CCSD(T)": 217.1}, {"member": "SiCl3(NEtMe)", "ωB97M-V": 150.1, "PBE0-D3(BJ)": 154.8, "r²SCAN-D4": 145.9, "ωB97M(2)": 149.9, "CCSD(T)": 147.0}, {"member": "GeCl3(NEtMe)", "ωB97M-V": 98.1, "PBE0-D3(BJ)": 104.5, "r²SCAN-D4": 96.7, "ωB97M(2)": 102.0, "CCSD(T)": 100.6}, {"member": "SnCl3(NEtMe)", "ωB97M-V": 80.9, "PBE0-D3(BJ)": 87.8, "r²SCAN-D4": 82.7, "ωB97M(2)": 85.6, "CCSD(T)": 84.7}], "agreement": {"margin": 4.0, "all methods": {"on_each_member's_sign": {"agree": 6, "disagree": 0}, "on_each_pair's_order": {"agree": 12, "disagree": 1, "too_close_to_tell": 2}}, "PBE0-D3(BJ) against ωB97M-V": {"on_each_member's_sign": {"agree": 6, "disagree": 0}, "on_each_pair's_order": {"agree": 13, "disagree": 0, "too_close_to_tell": 2}, "mean_difference": 10.2, "mean_absolute_difference_as_percent_of_the_mean_size": 6.4, "mean_absolute_difference_in_changes_between_members_as_percent_of_their_mean_size": 9.0}, "r²SCAN-D4 against ωB97M-V": {"on_each_member's_sign": {"agree": 6, "disagree": 0}, "on_each_pair's_order": {"agree": 13, "disagree": 1, "too_close_to_tell": 1}, "mean_difference": 5.03, "mean_absolute_difference_as_percent_of_the_mean_size": 4.3, "mean_absolute_difference_in_changes_between_members_as_percent_of_their_mean_size": 14.0}, "ωB97M(2) against ωB97M-V": {"on_each_member's_sign": {"agree": 6, "disagree": 0}, "on_each_pair's_order": {"agree": 12, "disagree": 1, "too_close_to_tell": 2}, "mean_difference": 7.98, "mean_absolute_difference_as_percent_of_the_mean_size": 5.0, "mean_absolute_difference_in_changes_between_members_as_percent_of_their_mean_size": 11.9}, "CCSD(T) against ωB97M-V": {"on_each_member's_sign": {"agree": 6, "disagree": 0}, "on_each_pair's_order": {"agree": 12, "disagree": 1, "too_close_to_tell": 2}, "mean_difference": 6.3, "mean_absolute_difference_as_percent_of_the_mean_size": 4.6, "mean_absolute_difference_in_changes_between_members_as_percent_of_their_mean_size": 12.6}}}, {"quantity": "the saddle point's enthalpy over the separate reactants at 298 K, in kJ/mol", "methods_and_checks": ["Single points, in Gaussian bases, on PBE0-D3(BJ) structures, with shared vibrational and spin–orbit terms. CCSD(T) is in a triple-zeta basis, with MP2's correction to quadruple zeta. A member may never have been made. The check that follows covers only the members that are marked as within it. A check on 9 measured activation energies (of β-hydride elimination from alkyls of B, Al and Ga, and of the decay of SiH4, Si2H6 and GeH4) missed its marks, as only 5 gave a saddle in PBE0. With ωB97M-V added for such saddles, 9 of the same cases give one, and ωB97M-V is off by a mean of 10 kJ/mol (6.3%), and most on Si2H6, whose saddle lies under its products. Its changes between like molecules are 83% off, and too few are clear for a verdict."], "members": [{"member": "TiCl3(NEtMe)", "note": "In enthalpy the saddle lies below the separate products, so parting those takes more than this barrier.", "ωB97M-V": 195.9, "PBE0-D3(BJ)": 205.3, "r²SCAN-D4": 203.7, "ωB97M(2)": 208.6, "CCSD(T)": 205.4}, {"member": "ZrCl3(NEtMe)", "note": "In enthalpy the saddle lies below the separate products, so parting those takes more than this barrier.", "ωB97M-V": 165.5, "PBE0-D3(BJ)": 170.1, "r²SCAN-D4": 161.6, "ωB97M(2)": 171.8, "CCSD(T)": 170.0}, {"member": "HfCl3(NEtMe)", "note": "In enthalpy the saddle lies below the separate products, so parting those takes more than this barrier.", "ωB97M-V": 170.9, "PBE0-D3(BJ)": 178.1, "r²SCAN-D4": 173.1, "ωB97M(2)": 176.0, "CCSD(T)": 178.6}, {"member": "SiCl3(NEtMe)", "ωB97M-V": 284.4, "PBE0-D3(BJ)": 273.5, "r²SCAN-D4": 264.1, "ωB97M(2)": 290.0, "CCSD(T)": 291.4}, {"member": "GeCl3(NEtMe)", "ωB97M-V": 274.2, "PBE0-D3(BJ)": 263.2, "r²SCAN-D4": 250.8, "ωB97M(2)": 280.1, "CCSD(T)": 281.6}, {"member": "SnCl3(NEtMe)", "ωB97M-V": 220.4, "PBE0-D3(BJ)": 211.8, "r²SCAN-D4": 198.6, "ωB97M(2)": 224.5, "CCSD(T)": 225.3}], "agreement": {"margin": 4.0, "all methods": {"on_each_member's_sign": {"agree": 6, "disagree": 0}, "on_each_pair's_order": {"agree": 14, "disagree": 1}}, "PBE0-D3(BJ) against ωB97M-V": {"on_each_member's_sign": {"agree": 6, "disagree": 0}, "on_each_pair's_order": {"agree": 15, "disagree": 0}, "mean_difference": -1.55, "mean_absolute_difference_as_percent_of_the_mean_size": 3.9, "mean_absolute_difference_in_changes_between_members_as_percent_of_their_mean_size": 18.2}, "r²SCAN-D4 against ωB97M-V": {"on_each_member's_sign": {"agree": 6, "disagree": 0}, "on_each_pair's_order": {"agree": 14, "disagree": 1}, "mean_difference": -9.9, "mean_absolute_difference_as_percent_of_the_mean_size": 6.1, "mean_absolute_difference_in_changes_between_members_as_percent_of_their_mean_size": 26.3}, "ωB97M(2) against ωB97M-V": {"on_each_member's_sign": {"agree": 6, "disagree": 0}, "on_each_pair's_order": {"agree": 15, "disagree": 0}, "mean_difference": 6.62, "mean_absolute_difference_as_percent_of_the_mean_size": 3.0, "mean_absolute_difference_in_changes_between_members_as_percent_of_their_mean_size": 5.0}, "CCSD(T) against ωB97M-V": {"on_each_member's_sign": {"agree": 6, "disagree": 0}, "on_each_pair's_order": {"agree": 15, "disagree": 0}, "mean_difference": 6.83, "mean_absolute_difference_as_percent_of_the_mean_size": 3.1, "mean_absolute_difference_in_changes_between_members_as_percent_of_their_mean_size": 3.6}}}]}